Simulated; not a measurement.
{"formula": "ZrCoRhSn", "space_group": "F-43m", "property": "Bader charges", "method": {"name": "r²SCAN, with Bader's analysis of the density", "program": "our DFT code", "known_error": "In our tests on over 100 crystals, our DFT code's and VASP's mean charges of an element differed by 0.01 e in the median, and by about 0.3 e at most, in perchlorates, where our DFT code's match a calculation with all the electrons."}, "notes": ["A Bader charge is not an oxidation state: in a salt it's usually smaller, and in an alloy it also counts how the atoms share the space.", "Our own script averages the atoms' charges, and gives any maximum of the density on a bond between two like atoms of a non-metal or metalloid to those atoms.", "Electrons between the atoms, as in an electride, count as an atom's unless the density has a maximum there.", "The values leave out spin–orbit coupling.", "The remaining notes are on the crystal's structure and ground state.", "r²SCAN puts the magnetic metals Cr, Fe and Co too low in energy beside many of their compounds, so one that has been made can seem unstable, most of all where that element is among its competing phases.", "r²SCAN can give a metal moments that are too large, or that the real one lacks, and can choose the wrong order."], "structure": {"cell": {"a": 6.411}, "sites": [["Zr", "4a", 0, 0, 0], ["Co", "4c", 0.25, 0.25, 0.25], ["Rh", "4d", 0.75, 0.75, 0.75], ["Sn", "4b", 0.5, 0.5, 0.5]], "relaxed_in": "r²SCAN", "starting_structure": "a calculated one from the Open Quantum Materials Database"}, "values": {"mean_charges_e": {"Zr": 1.56, "Co": -0.31, "Rh": -1.29, "Sn": 0.03}, "mean_basin_volumes_Å3": {"Zr": 13.2, "Co": 14.2, "Rh": 19.8, "Sn": 18.6}}, "ground_state": {"method": "r²SCAN", "program": "our DFT code", "energy_above_hull_meV_per_atom": 6, "magnetic_order": "ferromagnetic"}, "run_times": {"this_property": ["Our DFT code, r²SCAN single point with Bader charges (4 atoms, 16×16×16 k-mesh, spin-polarised): 66 s on 4 vCPUs (AMD EPYC)."]}}